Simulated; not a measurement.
{"formula": "La4Pt3Au", "space_group": "Pmm2", "property": "electric field gradients and quadrupole couplings", "method": {"name": "r²SCAN", "program": "dft", "known_error": "These runs use's own PAW data, which differ from the ground state's."}, "notes": ["The gradients are for atoms at rest. Vzz is the tensor's principal value of largest size. A coupling is the size of eQVzz/h, for the isotope's tabulated quadrupole moment Q (Stone, IAEA, INDC(NDS)-0833, 2021). A site's number counts its element's sites in the structure's order.", "Spin–orbit coupling is left out, which can move the gradients at and beside Pt and Au. In our tests it moved some heavy elements' by next to nothing, and Bi's in Bi₂Se₃ by over half."], "caution": "Some of these results are doubtful; see the notes after them.", "structure": {"cell": {"a": 4.001, "b": 4.636, "c": 11.161}, "sites": [["La", "1a", 0, 0, 0], ["La", "1b", 0, 0.5, 0.2784], ["La", "1c", 0.5, 0, 0.5002], ["La", "1d", 0.5, 0.5, 0.7625], ["Pt", "1a", 0, 0, 0.7288], ["Pt", "1b", 0, 0.5, 0.5441], ["Pt", "1c", 0.5, 0, 0.2264], ["Au", "1d", 0.5, 0.5, 0.0483]], "relaxed_in": "r²SCAN", "starting_structure": "a calculated one from the Alexandria database"}, "values": {"sites": {"La1": {"Vzz_1e21_V_per_m2": 1.42, "asymmetry": 0.95, "isotope": "139La", "quadrupole_coupling_size_MHz": 7.05, "highest_NQR_line_MHz": 1.37}, "La2": {"Vzz_1e21_V_per_m2": 3.71, "asymmetry": 0.55, "isotope": "139La", "quadrupole_coupling_size_MHz": 18.5, "highest_NQR_line_MHz": 3.83}, "La3": {"Vzz_1e21_V_per_m2": 3.18, "asymmetry": 0.12, "isotope": "139La", "quadrupole_coupling_size_MHz": 15.8, "highest_NQR_line_MHz": 3.39}, "La4": {"Vzz_1e21_V_per_m2": 3.04, "asymmetry": 0.16, "isotope": "139La", "quadrupole_coupling_size_MHz": 15.1, "highest_NQR_line_MHz": 3.24}, "Pt1": {"Vzz_1e21_V_per_m2": 12.6, "asymmetry": 0.38}, "Pt2": {"Vzz_1e21_V_per_m2": -12.8, "asymmetry": 0.71}, "Pt3": {"Vzz_1e21_V_per_m2": 14.8, "asymmetry": 0.53}, "Au": {"Vzz_1e21_V_per_m2": 18.8, "asymmetry": 0.01, "Vzz_axis": "along a", "isotope": "197Au", "quadrupole_coupling_size_MHz": 249, "highest_NQR_line_MHz": 125}}}, "ground_state": {"method": "r²SCAN", "program": "dft", "energy_above_hull_meV_per_atom": 5, "magnetic_order": "none"}, "notes_on_the_results": {"notes": ["By Löwdin's projections in the DFT code, Au's d orbitals hold 9.56 electrons, and dxy + dx²−y² − (dxz + dyz)/2 − dz² is −0.01, with z along the axis of Vzz. These counts move charge from anions to cations, so they compare only between sites with like neighbours, and to about 0.03 electron. A positive imbalance makes Vzz more positive, but uneven p orbitals, which aren't counted, often outweigh it.", "The gradient at Pt1, Pt2 and Pt3 is what is left of large parts that cancel.", "The gradient at Au is less sure than the known error says. Those of linear gold(I) were 11 to 38% too small, and those of square-planar gold(III) up to 1.9 mm/s off, most of all where the measured one is near zero.", "At La1, La2, La3, La4, Pt1, Pt2 and Pt3, a coarser mesh of k-points may change the gradient by up to a quarter, or by 0.04 × 10²¹ V/m² where it is small.", "We haven't compared a gradient at Pt1, Pt2 and Pt3 with measurement, so the known error doesn't cover it.", "Where the asymmetry is near 1, Vzz's sign and axis say little."]}, "run_times": {"this_property": ["r²SCAN single point with electric field gradients (8 atoms, 1,800 k-points): 52 s on 16 vCPUs (Intel Xeon).", "r²SCAN single point with electric field gradients on a coarser k-mesh as a check (8 atoms, 880 k-points): 2.5 min on 4 vCPUs (Intel Xeon).", "r²SCAN single point (8 atoms, 432 k-points): 57 s on 4 vCPUs (AMD EPYC).", "Together these used 28 vCPU-minutes."]}}